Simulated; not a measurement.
{"formula": "CsSc(SO4)2", "space_group": "P-3m1", "property": "refractive index and optical absorption", "method": {"name": "r²SCAN by independent particles, moved to HSE06's gap, without excitons, local fields, phonons or spin–orbit coupling", "program": "dft", "known_error": "In our tests on 54 crystals with direct gaps over 1.2 eV, it missed the refractive index measured below the gap by 3% on average, while Abbe numbers were about a quarter too high, and absorption near the edge was often only half the measured."}, "notes": ["The onsets share the error of HSE06's gap. In our tests on 19 crystals other than halides to which it gave over 6 eV, HSE06 missed the measured gap, mostly an edge of absorption, by 0.65 eV on average, and was usually too narrow.", "The remaining notes are on the crystal's structure and ground state.", "The gap in r²SCAN is typically 20 to 30% too narrow, by our tests."], "structure": {"cell": {"a": 5.288, "c": 8.489}, "sites": [["Cs", "1a", 0, 0, 0], ["Sc", "1b", 0, 0, 0.5], ["S", "2d", "1/3", "2/3", 0.2934], ["O", "2d", "1/3", "2/3", 0.1228], ["O", "6i", 0.1816, 0.8184, 0.3542]], "relaxed_in": "r²SCAN", "starting_structure": "a calculated one from the Materials Project"}, "values": {"refractive_index_at_long_wavelengths": 1.57, "electronic_permittivity": 2.45, "refractive_index_at_589_nm": 1.58, "birefringence_at_long_wavelengths": 0.003, "birefringence_at_589_nm": 0.002, "abbe_number": 58, "onset_of_direct_absorption_at_1_per_μm_eV": 6.46, "onset_above_band_gap_eV": 0.25, "onset_of_direct_absorption_at_10_per_μm_eV": 6.65, "direct_absorption_at_589_nm_per_μm": 0, "efficiency_of_an_ideal_solar_cell_0.5_μm_thick_by_direct_absorption_percent": 0.0}, "measured": ["Measured on CsSc(SO4)2 (trigonal, anhydrous alum type, P321): refractive index 1.56 (single crystal, at 589 nm, along c).", "Measured on CsSc(SO4)2 (trigonal, anhydrous alum type, P321): refractive index 1.558 (single crystal, at 589 nm, in the basal plane)."], "ground_state": {"method": "r²SCAN", "program": "dft", "energy_above_hull_meV_per_atom": 8, "magnetic_order": "none"}, "notes_on_the_results": {"notes": ["Every transition is moved up by 1.45 eV, which makes the least direct gap 6.23 eV, as in HSE06. That is also its band gap, to within 0.02 eV.", "The transition across r²SCAN's least direct gap, at Γ, is forbidden or nearly so: its Kane energy 2|p|²/m is under 0.01 eV. The first transition at that point whose mean Kane energy is 1 eV or more lies 0.27 eV higher.", "The polarisations' onsets lie close together: their spread, from where one reaches 1 per μm to where all do, is 0.01 eV.", "Up to 13 eV, the mean ε₂, smoothed by 0.1 eV, has peaks of 2.5 at 7.1 eV, 1.3 at 8.9 eV, 2.5 at 10.7 eV and 2.2 at 11.9 eV.", "The remaining notes are on the crystal's structure and ground state.", "The crystal's relaxation began in space group P321 with 12 atoms in the primitive cell, and ended within 0.03 Å of the higher symmetry of space group P-3m1.", "The crystal lies 8 meV per atom above another structure of this formula, one from OQMD in space group P-3."]}, "run_times": {"this_property": ["HSE06 single point with band energies (12 atoms, 36 k-points, bands at 4 k-points): 21 s on 16 vCPUs (AMD EPYC).", "r²SCAN single point with independent-particle optics (12 atoms, 108 k-points, 87 bands, k·p interpolation between the k-points): 32 s on 4 vCPUs (AMD EPYC).", "r²SCAN single point with independent-particle optics (12 atoms, 108 k-points, 1 k-point for the optics, 31 empty bands): 14 s on 4 vCPUs (AMD EPYC).", "Together these used 8.7 vCPU-minutes."]}}